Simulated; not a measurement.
{"formula": "NbRu2Cu", "space_group": "P4/mmm", "property": "optical response and colour of a metal", "method": {"name": "r²SCAN", "program": "dft", "known_error": "In our tests on 21 metals, its reflectance near 633 nm missed the measured one by 4 percentage points in the median, but by 19 to 28 in copper, TiN and AuAl₂, and in an earlier test by 38 in VN."}, "notes": ["The spectrum is that of independent particles, without local fields or spin–orbit coupling. The free electrons' damping isn't calculated, but taken as 0.1 eV. The transitions between bands are smeared by 0.1 eV, and their lifetimes, which would smooth peaks and dips, are left out.", "A reflectance is a flat surface's at normal incidence, and the colour is that of its mirror reflection in daylight. They and ε are means over polarisations. The film is free-standing and has that mean ε, and the sunlight is AM1.5G. The sphere is far smaller than the wavelength, and a value for a range is a mean over photon energy.", "r²SCAN puts the filled d bands of Cu too high, so any transitions from them begin too low, in a true metal by some tenths of an eV. These are the figures of the magnetic order that is given, and can change much with that order. The plasma energy and colour can be far off if the moments are false.", "The lowest plasmon is taken as the first energy at which ε₁ rises through zero with an ε₂ under 2, or under 5 if that zero is sharp. The strongest peak of energy loss can lie far higher. Over 8 eV ε₁ often grazes zero, so the plasmon can be many eV wide, and another zero could have counted. Its energy hasn't been tested against measurement."], "caution": "The crystal's structure or ground state is in some doubt; see the notes after the results.", "values": {"unscreened_plasma_energy_of_free_electrons_eV": 5.52, "least_unscreened_plasma_energy_over_polarisations_eV": 4.84, "polarisation_of_plasmon_and_onset": "across c", "lowest_plasmon_eV": 22.9, "interband_onset_eV": null, "reflectance_percent": {"450 nm": 66, "550 nm": 65, "633 nm": 62, "650 nm": 61}, "permittivity_at_633_nm": {"ε1": 10, "ε2": 41}, "interband_ε2": {"0.5 eV": 58, "0.75 eV": 51, "1 eV": 39, "1.25 eV": 35, "1.5 eV": 37, "2 eV": 41, "3 eV": 28, "5 eV": 10}, "colour_CIELAB": {"L*": 84, "a*": -2, "b*": -1, "C*": 2}, "sunlight_absorbed_by_an_opaque_piece_percent": 35, "daylight_through_a_10_nm_film_percent": 8, "width_of_hyperbolic_range_eV": 0.0, "absorption_of_a_small_sphere_in_water_um2_per_um3": {"400 to 700 nm": 7.1, "700 to 1350 nm": 3.5}, "mean_interband_ε2_from_800_to_2500_nm": 43}, "structure": {"cell": {"a": 3.94, "c": 3.614}, "sites": [["Nb", "1a", 0, 0, 0], ["Ru", "2e", 0, 0.5, 0.5], ["Cu", "1c", 0.5, 0.5, 0]], "relaxed_in": "r²SCAN", "starting_structure": "a calculated one from the Alexandria database"}, "ground_state": {"method": "r²SCAN", "program": "dft", "energy_above_hull_meV_per_atom": 87, "magnetic_order": "ferromagnetic"}, "notes_on_the_results": {"notes": ["The free electrons' plasma energy is 5.52 eV (5.8 across c and 4.8 along c). The plasmon is given for light polarised across c, where the crystal conducts best. That polarisation's ε₁ first rises through zero at 1.25 eV, but with an ε₂ of 34 that is too damped to count as a plasmon. The lowest zero that is sharp, or has little loss, is the plasmon at 22.90 eV.", "Up to 8 eV, the mean ε₂ of the transitions between bands has a local peak of 45 at 2.2 eV. For light polarised across c, the ε₂ of the transitions between bands is already over 1 at 0.3 eV, the lowest energy that is looked at, so no onset is given. A clear window, in which it stays under 1 just above the plasmon, is looked for only where the plasmon lies under 5 eV.", "At 633 nm, depending on the polarisation, it reflects 60% across c and 65% along c, a contrast of 5 points.", "The absorption of a small sphere of it in water has no strong, clear peak between 0.5 and 5 eV, but rises to 46 μm² per μm³ by 5 eV. The sphere's plasmon needs ε₁ near −3.5 and a small ε₂.", "From 0.83 eV to 1.24 eV, ε₁ is negative for one polarisation and positive for another, and that is the widest of several such stretches. But to count as hyperbolic it has to be larger in size than ε₂ in both, and no such range is 0.05 eV wide. Within that stretch it comes nearest at 1.00 eV, where ε is −15 + 40i across c and 16 + 45i along c.", "The remaining notes are on the crystal's structure and ground state.", "DFT often gives a metal weak moments that the real one lacks, so this one's may not be real.", "The ground state leaves out spin–orbit coupling, which is strong on Ru, and can change or remove the moments, and with them the order and any gap."]}, "run_times": {"this_property": ["r²SCAN single point with independent-particle optics (4 atoms, 3,718 k-points, 1,859-point k-mesh for the optics, 68 bands, k·p interpolation between the k-points, spin-polarised): 81 s on 4 vCPUs (AMD EPYC)."]}}